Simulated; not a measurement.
{"material": "TiZn₂ on InGaP₂(001)", "family": "metallic compounds on III–V and II–VI semiconductors", "design": {"semiconductor": "InGaP2", "face": "(001)", "contact": "TiZn2"}, "name": "TiZn₂ on InGaP₂(001)", "semiconductor": "InGaP2", "semiconductor_face": "(001)", "contact": "TiZn2", "contact_structure": "relaxed from COD 1527930", "contact_space_group": "P6_3/mmc", "spin": "none, so any magnetic order is left out", "terminating_element": null, "segregated_element": null, "method": "Periodic cells of alternating semiconductor and contact, each with two interfaces and its own orientation of the contact, which takes the strain. The learned potential PET-MAD chose each cell's endings and arrangement. Our DFT code then relaxed all but the semiconductor's middle in r²SCAN (PAW, 480 eV). A barrier joins r²SCAN's Fermi level to the bulk's HSE06 band edges through the electrostatic potential in that middle, with spin–orbit coupling in the valence edge. It and the interface energy are means of the cell's two interfaces. The interface energy is against the bulk semiconductor and the strained contact, whose strain energy is the learned potential's, at the chemical potentials given, which are in the middle of any range that is left free, and against the pure element for any added atoms. That with no reservoir has each cell at the potentials that favour it least, of those that the two crystals allow with the difference between the two mixed elements held as given. A relaxation has settled once its forces are under 0.12 eV/Å and the next step promises under 0.03 eV, or once they are under 0.35 eV/Å and two steps have gained under 0.03 eV.", "check_against_measurements": {"summary": "This method failed its comparison with measurements on such contacts. Against 47 published barriers of cleanly laid contacts on III–V crystals, nearly all pure metals and two on an antimony-covered face, it was 0.30 eV off (root mean square), and 0.19 eV too low on average. The difference between two contacts on one crystal was 0.22 eV off, which is worse than the 0.17 eV of predicting none, though the difference between two semiconductors under one metal did beat that. These compounds, the ordered alloys and interface energies are unchecked. So these values are this method's, and aren't known to be a real contact's.", "properties": {}}, "notes": ["every interface is clean and at 0 K; the search lets the outer 3 to 4 Å of each crystal mix, which for a reactive metal can take up most or all of the contact, as that may be only 11 Å thick", "the search is short and can miss the lowest arrangement, and the barriers have no image lowering or band bending", "the k-mesh is shifted to leave out the zone's centre, so states at a band's very edge aren't sampled; a negative barrier means that the Fermi level lies in the band, and its size is rough", "VASP supplied the band edges' small steps from the k-mesh to the true extrema, and the spin–orbit shift", "the two mixed elements' chemical potentials differ as the energies of formation of InP and GaP do, or as nearly as the contact allows", "InGaP₂ is an ordered crystal, which stands for the alloy with equal parts"], "caution": "Some of these results are doubtful; see the notes after them.", "electron_barrier_eV": 0.75, "hole_barrier_eV": 0.98, "hse06_band_gap_eV": 1.73, "interface_energy_J_per_m2": 0.15, "interface_energy_with_no_reservoir_J_per_m2": 0.63, "values_are": "means over the cells", "cells_without_a_result": 0, "barrier_standard_error_eV": 0.15, "barrier_standard_error_is": "from the difference between a cell's two interfaces", "chemical_potentials_against_the_elements_eV": {"In": -0.35, "Ga": -0.64, "P": -0.35, "Ti": -0.33, "Zn": -0.17}, "cells": [{"contact_face": "(10-10)", "contact_strains_percent": [-1.6, -6.2], "area_angstrom2": 112.1, "formula": "Ga28In28P65Ti49Zn76", "electron_barrier_eV": 0.75, "hole_barrier_eV": 0.98, "interface_energy_J_per_m2": 0.15, "rough_electron_barriers_at_the_semiconductors_upper_and_lower_faces_from_the_field_in_its_middle_eV": [0.61, 0.9], "k_mesh": [4, 2, 1], "largest_force_eV_per_angstrom": 0.113, "relaxation_settled": true, "thickest_mixed_layer_angstrom": 1.7, "contact_atoms": 125, "contact_atoms_over_3.6_angstrom_from_the_semiconductors": 81, "structure_from_the_learned_potential": {"lattice_angstrom": [[4.002, 8.004, 0.0], [-12.006, 4.002, 0.0], [-6.245, -1.143, 39.797]], "species": ["Zn", "Zn", "Zn", "Zn", "Zn", "Zn", "Zn", "Zn", "Zn", "Zn", "Zn", "Zn", "Ti", "Ti", "Ti", "Zn", "Ti", "Zn", "Ti", "Zn", "Ti", "P", "Ti", "Ti", "Zn", "Ti", "P", "Zn", "Ti", "Ti", "P", "Ti", "P", "P", "P", "P", "P", "P", "In", "In", "In", "In", "In", "In", "In", "P", "P", "P", "P", "P", "P", "P", "Ga", "Ga", "Ga", "Ga", "Ga", "Ga", "Ga", "P", "P", "P", "P", "P", "P", "P", "In", "In", "In", "In", "In", "In", "In", "P", "P", "P", "P", "P", "P", "P", "Ga", "Ga", "Ga", "Ga", "Ga", "Ga", "Ga", "P", "P", "P", "P", "P", "P", "P", "In", "In", "In", "In", "In", "In", "In", "P", "P", "P", "P", "P", "P", "P", "Ga", "Ga", "Ga", "Ga", "Ga", "Ga", "Ga", "P", "P", "P", "P", "P", "P", "P", "In", "In", "In", "In", "In", "In", "In", "P", "P", "P", "P", "P", "P", "P", "Ga", "Ga", "Ga", "Ga", "Ga", "Ga", "Ti", "Ga", "Ti", "P", "Ti", "Ti", "P", "P", "P", "P", "Zn", "P", "Ti", "Ti", "Ti", "P", "Zn", "Ti", "Zn", "Ti", "Zn", "Ti", "Zn", "Ti", "Ti", "Ti", "Zn", "Zn", "Zn", "Zn", "Zn", "Zn", "Zn", "Zn", "Zn", "Zn", "Zn", "Zn", "Zn", "Zn", "Zn", "Zn", "Zn", "Zn", "Ti", "Ti", "Ti", "Ti", "Ti", "Ti", "Zn", "Zn", "Zn", "Zn", "Zn", "Zn", "Ti", "Ti", "Ti", "Ti", "Ti", "Ti", "Zn", "Zn", "Zn", "Zn", "Zn", "Zn", "Zn", "Zn", "Zn", "Zn", "Zn", "Zn", "Zn", "Zn", "Zn", "Zn", "Zn", "Zn", "Ti", "Ti", "Ti", "Ti", "Ti", "Ti", "Zn", "Zn", "Zn", "Zn", "Zn", "Zn", "Ti", "Ti", "Ti", "Ti", "Ti", "Ti", "Zn", "Zn", "Zn", "Zn", "Zn", "Zn"], "cartesian_positions_angstrom": [[0.014, 8.445, -15.874], [-6.7, 4.408, -15.724], [-5.967, 10.447, -15.667], [-9.399, 8.518, -15.638], [-3.358, 6.437, -15.604], [-0.65, 2.582, -15.553], [-0.997, 6.372, -14.866], [-2.415, 8.499, -14.882], [-9.047, 4.472, -14.822], [-10.334, 6.454, -14.793], [-3.645, 10.466, -14.658], [0.402, 4.564, -14.496], [-7.63, 6.665, -14.406], [-5.132, 8.182, -14.241], [-4.881, 2.616, -14.209], [-7.599, 9.32, -14.198], [-11.772, 4.23, -14.168], [-5.185, 5.552, -14.163], [-2.463, 4.253, -14.009], [-2.323, 1.622, -13.975], [1.808, 6.87, -13.965], [-0.263, 8.311, -13.426], [-5.669, 10.569, -12.686], [-0.248, 2.728, -12.605], [-9.758, 5.464, -12.6], [-9.575, 8.314, -12.517], [-4.414, 4.212, -12.485], [-3.018, 9.444, -12.463], [-3.305, 6.51, -12.44], [-6.908, 4.25, -12.352], [-8.16, 10.486, -12.305], [-0.178, 5.948, -12.259], [-1.248, 0.446, -12.124], [-7.629, 6.721, -12.088], [-5.018, 8.286, -11.819], [-1.763, 4.304, -11.528], [-1.54, 7.846, -11.321], [-8.977, 4.014, -10.939], [-6.081, 2.43, -10.068], [1.944, 5.558, -10.031], [-9.966, 6.425, -9.992], [-1.953, 2.095, -9.983], [-6.181, 5.614, -9.927], [-5.934, 9.878, -9.767], [-2.052, 6.085, -9.526], [-4.029, 2.03, -8.501], [-8.071, 9.978, -8.403], [0.034, 2.014, -8.396], [-4.184, 6.001, -8.289], [0.091, 5.986, -8.266], [-8.065, 6.074, -8.273], [-3.911, 9.972, -8.274], [-8.05, 4.016, -7.024], [-7.991, 8.034, -6.992], [-4.013, 3.969, -7.039], [-3.991, 8.017, -6.967], [0.01, -0.005, -7.09], [0.002, 3.962, -6.987], [0.041, 8.058, -7.068], [-10.036, 3.996, -5.723], [-9.999, 8.005, -5.699], [-6.018, 3.992, -5.73], [-5.995, 8.015, -5.691], [2.024, 8.02, -5.75], [-2.019, 3.995, -5.725], [-1.953, 7.997, -5.73], [-6.003, 10.005, -4.164], [-10.005, 6.003, -4.164], [-6.003, 2.001, -4.164], [-6.003, 6.003, -4.164], [2.001, 6.003, -4.164], [-2.001, 2.001, -4.164], [-2.001, 6.003, -4.164], [-4.002, 10.005, -2.616], [-8.004, 6.003, -2.616], [-4.002, 2.001, -2.616], [-4.002, 6.003, -2.616], [-8.004, 10.005, -2.616], [0.0, 2.001, -2.616], [0.0, 6.003, -2.616], [-8.004, 4.002, -1.308], [-8.004, 8.004, -1.308], [-4.002, 4.002, -1.308], [-4.002, 8.004, -1.308], [0.0, 0.0, -1.308], [0.0, 4.002, -1.308], [0.0, 8.004, -1.308], [-10.005, 4.002, 0.0], [-10.005, 8.004, 0.0], [-6.003, 4.002, 0.0], [-6.003, 8.004, 0.0], [2.001, 8.004, 0.0], [-2.001, 4.002, 0.0], [-2.001, 8.004, 0.0], [-6.003, 10.005, 1.549], [-10.005, 6.003, 1.549], [-6.003, 2.001, 1.549], [-6.003, 6.003, 1.549], [2.001, 6.003, 1.549], [-2.001, 2.001, 1.549], [-2.001, 6.003, 1.549], [-4.002, 10.005, 3.098], [-8.004, 6.003, 3.098], [-4.002, 2.001, 3.098], [-4.002, 6.003, 3.098], [-8.004, 10.005, 3.098], [0.0, 2.001, 3.098], [0.0, 6.003, 3.098], [-8.004, 4.002, 4.406], [-8.004, 8.004, 4.406], [-4.002, 4.002, 4.406], [-4.002, 8.004, 4.406], [0.0, 0.0, 4.406], [0.0, 4.002, 4.406], [0.0, 8.004, 4.406], [-10.019, 4.073, 5.748], [-9.995, 7.981, 5.734], [-5.994, 3.959, 5.68], [-6.003, 8.013, 5.69], [1.993, 7.985, 5.786], [-2.0, 3.956, 5.709], [-2.001, 8.045, 5.694], [-1.888, 6.014, 7.148], [-5.949, 5.964, 7.159], [-6.054, 10.03, 7.204], [-2.074, 10.02, 7.288], [-10.025, 6.057, 7.401], [1.914, 5.938, 7.325], [-1.952, 2.007, 7.347], [-3.884, 6.07, 8.707], [-7.846, 5.924, 8.815], [-4.118, 10.021, 8.814], [-4.054, 1.989, 8.828], [-0.012, 2.097, 9.014], [-0.099, 5.63, 8.922], [-8.038, 9.983, 8.905], [-0.049, 7.759, 9.691], [-7.155, 7.911, 9.856], [-11.46, 4.124, 10.091], [-8.796, 3.864, 10.141], [-4.383, 7.993, 10.091], [-4.851, 4.333, 10.137], [-2.343, 5.331, 10.774], [0.081, 2.754, 11.57], [-7.045, 5.452, 11.277], [-1.951, 7.774, 11.174], [-4.372, 1.84, 11.347], [-8.115, 9.824, 11.441], [1.05, 7.832, 11.874], [-8.561, 7.434, 11.962], [-6.29, 3.254, 12.039], [-4.44, 5.997, 12.028], [-0.628, 0.125, 12.498], [-2.302, 3.198, 12.069], [-9.991, 4.884, 12.29], [-6.024, 7.826, 12.274], [-3.436, 9.119, 12.432], [-5.811, 10.265, 12.462], [-0.318, 5.087, 12.572], [-1.017, 7.543, 13.562], [1.663, 6.272, 13.522], [1.656, 3.583, 13.708], [-7.842, 6.178, 13.758], [-7.948, 3.533, 13.82], [-5.225, 2.224, 13.83], [-2.746, 1.353, 13.76], [-5.504, 4.912, 13.904], [-7.96, 9.061, 13.95], [-2.63, 5.181, 13.719], [-3.847, 7.133, 14.438], [0.126, 1.432, 14.42], [-1.201, 3.298, 14.581], [-6.572, 11.274, 14.622], [-5.264, 9.3, 14.635], [-2.92, 9.231, 15.271], [-9.607, 5.348, 15.28], [-0.283, 5.392, 15.21], [-6.206, 7.241, 15.32], [3.084, 7.398, 15.335], [-3.61, 3.473, 15.377], [-5.968, 3.314, 16.101], [-8.574, 7.368, 16.05], [0.748, 7.413, 15.904], [-7.294, 5.255, 16.107], [2.078, 5.304, 16.014], [-0.559, 9.328, 16.063], [-7.153, 9.591, 16.778], [-1.821, 1.62, 16.743], [-4.508, 5.584, 16.819], [-8.69, 3.038, 16.814], [0.652, 3.103, 16.715], [-1.997, 7.059, 16.737], [-11.259, 4.37, 16.83], [-1.899, 4.374, 16.807], [-4.56, 8.286, 16.848], [-6.584, 4.317, 18.217], [-9.258, 8.34, 18.164], [0.098, 8.312, 18.145], [-9.159, 5.591, 18.243], [0.19, 5.596, 18.197], [-2.472, 9.568, 18.246], [-6.693, 7.06, 18.257], [2.637, 7.078, 18.223], [-4.02, 3.075, 18.269], [0.08, 1.296, 18.936], [-2.578, 5.297, 18.955], [-5.249, 9.287, 18.956], [-6.592, 11.372, 18.943], [-1.245, 3.377, 18.922], [-3.912, 7.368, 18.983], [-2.263, 1.336, 19.69], [-4.914, 5.33, 19.747], [-7.585, 9.327, 19.718], [1.086, 3.337, 19.694], [-1.573, 7.338, 19.717], [-8.258, 3.326, 19.733], [-7.254, 5.368, 20.506], [2.084, 5.366, 20.477], [-0.582, 9.375, 20.51], [-8.59, 7.284, 20.486], [0.758, 7.292, 20.472], [-5.919, 3.289, 20.515], [3.514, 7.578, 21.163], [-3.149, 3.598, 21.196], [-5.801, 7.588, 21.193], [-10.036, 5.06, 21.179], [-0.68, 5.08, 21.181], [-3.34, 9.084, 21.232], [-0.583, 2.327, 21.21], [-3.243, 6.349, 21.286], [-5.914, 10.325, 21.264], [-7.979, 6.296, 22.619], [1.406, 6.312, 22.606], [-5.259, 2.35, 22.662], [1.523, 3.58, 22.655], [-1.141, 7.6, 22.694], [-7.823, 3.597, 22.685], [-8.015, 9.067, 22.657], [-2.706, 1.058, 22.64], [-5.338, 5.065, 22.677], [-1.263, 3.289, 23.297], [-3.849, 7.339, 23.451], [-6.593, 11.279, 23.38], [0.078, 1.338, 23.309], [-2.572, 5.379, 23.396], [-5.214, 9.399, 23.416]]}, "structure_relaxed_in_r2scan": {"lattice_angstrom": [[4.002, 8.004, 0.0], [-12.006, 4.002, 0.0], [-6.263, -1.139, 39.826]], "species": ["Zn", "Zn", "Zn", "Zn", "Zn", "Zn", "Zn", "Zn", "Zn", "Zn", "Zn", "Zn", "Ti", "Ti", "Ti", "Zn", "Ti", "Zn", "Ti", "Zn", "Ti", "P", "Ti", "Ti", "Zn", "Ti", "P", "Zn", "Ti", "Ti", "P", "Ti", "P", "P", "P", "P", "P", "P", "In", "In", "In", "In", "In", "In", "In", "P", "P", "P", "P", "P", "P", "P", "Ga", "Ga", "Ga", "Ga", "Ga", "Ga", "Ga", "P", "P", "P", "P", "P", "P", "P", "In", "In", "In", "In", "In", "In", "In", "P", "P", "P", "P", "P", "P", "P", "Ga", "Ga", "Ga", "Ga", "Ga", "Ga", "Ga", "P", "P", "P", "P", "P", "P", "P", "In", "In", "In", "In", "In", "In", "In", "P", "P", "P", "P", "P", "P", "P", "Ga", "Ga", "Ga", "Ga", "Ga", "Ga", "Ga", "P", "P", "P", "P", "P", "P", "P", "In", "In", "In", "In", "In", "In", "In", "P", "P", "P", "P", "P", "P", "P", "Ga", "Ga", "Ga", "Ga", "Ga", "Ga", "Ti", "Ga", "Ti", "P", "Ti", "Ti", "P", "P", "P", "P", "Zn", "P", "Ti", "Ti", "Ti", "P", "Zn", "Ti", "Zn", "Ti", "Zn", "Ti", "Zn", "Ti", "Ti", "Ti", "Zn", "Zn", "Zn", "Zn", "Zn", "Zn", "Zn", "Zn", "Zn", "Zn", "Zn", "Zn", "Zn", "Zn", "Zn", "Zn", "Zn", "Zn", "Ti", "Ti", "Ti", "Ti", "Ti", "Ti", "Zn", "Zn", "Zn", "Zn", "Zn", "Zn", "Ti", "Ti", "Ti", "Ti", "Ti", "Ti", "Zn", "Zn", "Zn", "Zn", "Zn", "Zn", "Zn", "Zn", "Zn", "Zn", "Zn", "Zn", "Zn", "Zn", "Zn", "Zn", "Zn", "Zn", "Ti", "Ti", "Ti", "Ti", "Ti", "Ti", "Zn", "Zn", "Zn", "Zn", "Zn", "Zn", "Ti", "Ti", "Ti", "Ti", "Ti", "Ti", "Zn", "Zn", "Zn", "Zn", "Zn", "Zn"], "cartesian_positions_angstrom": [[0.038, 8.438, -15.882], [-6.688, 4.411, -15.697], [-5.954, 10.444, -15.648], [-9.398, 8.511, -15.624], [-3.34, 6.441, -15.582], [-0.647, 2.589, -15.536], [-0.989, 6.367, -14.85], [-2.391, 8.5, -14.854], [-9.032, 4.47, -14.786], [-10.344, 6.447, -14.771], [-3.628, 10.468, -14.634], [0.418, 4.56, -14.418], [-7.614, 6.681, -14.375], [-5.118, 8.189, -14.236], [-4.875, 2.631, -14.15], [-7.61, 9.34, -14.178], [-11.778, 4.204, -14.185], [-5.18, 5.571, -14.129], [-2.454, 4.259, -14.0], [-2.306, 1.618, -13.954], [1.822, 6.857, -14.03], [-0.23, 8.285, -13.466], [-5.641, 10.559, -12.676], [-0.236, 2.731, -12.566], [-9.73, 5.479, -12.593], [-9.58, 8.292, -12.515], [-4.398, 4.261, -12.456], [-3.0, 9.457, -12.427], [-3.25, 6.534, -12.437], [-6.96, 4.242, -12.364], [-8.144, 10.478, -12.266], [-0.167, 6.0, -12.225], [-1.204, 0.448, -12.108], [-7.598, 6.751, -12.054], [-5.012, 8.285, -11.816], [-1.736, 4.312, -11.543], [-1.523, 7.866, -11.255], [-9.019, 4.015, -10.92], [-6.08, 2.472, -10.051], [1.948, 5.539, -10.025], [-9.987, 6.408, -9.992], [-1.931, 2.13, -9.976], [-6.198, 5.582, -9.926], [-5.94, 9.852, -9.78], [-2.088, 6.04, -9.545], [-4.025, 2.038, -8.502], [-8.068, 9.974, -8.399], [0.038, 2.001, -8.374], [-4.21, 5.996, -8.283], [0.067, 5.974, -8.282], [-8.077, 6.073, -8.266], [-3.919, 9.97, -8.274], [-8.059, 4.014, -7.027], [-7.986, 8.033, -6.992], [-4.022, 3.968, -7.038], [-3.996, 8.007, -6.975], [-0.002, -0.014, -7.076], [0.0, 3.963, -6.989], [0.028, 8.047, -7.085], [-10.041, 3.996, -5.714], [-9.999, 8.006, -5.694], [-6.027, 3.99, -5.722], [-5.997, 8.017, -5.684], [2.007, 8.016, -5.744], [-2.022, 3.998, -5.72], [-1.962, 7.997, -5.73], [-6.003, 10.005, -4.164], [-10.005, 6.003, -4.164], [-6.003, 2.001, -4.164], [-6.003, 6.003, -4.164], [2.001, 6.003, -4.164], [-2.001, 2.001, -4.164], [-2.001, 6.003, -4.164], [-4.002, 10.005, -2.616], [-8.004, 6.003, -2.616], [-4.002, 2.001, -2.616], [-4.002, 6.003, -2.616], [-8.004, 10.005, -2.616], [0.0, 2.001, -2.616], [0.0, 6.003, -2.616], [-8.004, 4.002, -1.308], [-8.004, 8.004, -1.308], [-4.002, 4.002, -1.308], [-4.002, 8.004, -1.308], [0.0, 0.0, -1.308], [0.0, 4.002, -1.308], [0.0, 8.004, -1.308], [-10.005, 4.002, 0.0], [-10.005, 8.004, 0.0], [-6.003, 4.002, 0.0], [-6.003, 8.004, 0.0], [2.001, 8.004, 0.0], [-2.001, 4.002, 0.0], [-2.001, 8.004, 0.0], [-6.003, 10.005, 1.549], [-10.005, 6.003, 1.549], [-6.003, 2.001, 1.549], [-6.003, 6.003, 1.549], [2.001, 6.003, 1.549], [-2.001, 2.001, 1.549], [-2.001, 6.003, 1.549], [-4.002, 10.005, 3.098], [-8.004, 6.003, 3.098], [-4.002, 2.001, 3.098], [-4.002, 6.003, 3.098], [-8.004, 10.005, 3.098], [0.0, 2.001, 3.098], [0.0, 6.003, 3.098], [-8.004, 4.002, 4.406], [-8.004, 8.004, 4.406], [-4.002, 4.002, 4.406], [-4.002, 8.004, 4.406], [0.0, 0.0, 4.406], [0.0, 4.002, 4.406], [0.0, 8.004, 4.406], [-10.021, 4.081, 5.745], [-9.996, 7.98, 5.74], [-5.992, 3.954, 5.674], [-6.004, 8.013, 5.682], [1.993, 7.994, 5.78], [-1.998, 3.963, 5.697], [-2.003, 8.044, 5.687], [-1.858, 6.012, 7.146], [-5.91, 5.964, 7.145], [-6.056, 10.031, 7.2], [-2.086, 10.01, 7.287], [-10.013, 6.059, 7.42], [1.934, 5.948, 7.326], [-1.92, 2.021, 7.342], [-3.866, 6.124, 8.692], [-7.809, 5.882, 8.789], [-4.128, 10.047, 8.812], [-4.043, 2.041, 8.779], [-0.004, 2.09, 9.022], [-0.075, 5.66, 8.919], [-8.024, 9.992, 8.899], [-0.062, 7.812, 9.654], [-7.194, 7.873, 9.848], [-11.44, 4.105, 10.106], [-8.79, 3.866, 10.153], [-4.407, 8.022, 10.09], [-4.739, 4.356, 10.084], [-2.271, 5.346, 10.782], [0.069, 2.729, 11.558], [-6.965, 5.42, 11.264], [-1.941, 7.788, 11.16], [-4.421, 1.872, 11.314], [-8.115, 9.737, 11.428], [0.974, 7.864, 11.885], [-8.599, 7.365, 11.92], [-6.313, 3.231, 12.073], [-4.421, 5.993, 12.053], [-0.643, 0.038, 12.496], [-2.311, 3.226, 12.005], [-9.962, 4.894, 12.275], [-6.03, 7.829, 12.275], [-3.435, 9.095, 12.443], [-5.797, 10.283, 12.433], [-0.296, 5.095, 12.584], [-1.025, 7.562, 13.536], [1.694, 6.286, 13.495], [1.665, 3.597, 13.734], [-7.828, 6.192, 13.741], [-7.954, 3.532, 13.856], [-5.209, 2.214, 13.834], [-2.705, 1.442, 13.695], [-5.495, 4.9, 13.881], [-7.969, 9.073, 13.957], [-2.61, 5.174, 13.702], [-3.865, 7.121, 14.412], [0.128, 1.441, 14.359], [-1.177, 3.322, 14.651], [-6.579, 11.277, 14.604], [-5.264, 9.303, 14.617], [-2.923, 9.22, 15.261], [-9.615, 5.352, 15.273], [-0.27, 5.412, 15.217], [-6.21, 7.244, 15.312], [3.087, 7.429, 15.337], [-3.606, 3.488, 15.399], [-5.978, 3.317, 16.102], [-8.584, 7.374, 16.049], [0.751, 7.433, 15.902], [-7.302, 5.257, 16.11], [2.084, 5.324, 16.008], [-0.567, 9.338, 16.083], [-7.15, 9.585, 16.76], [-1.816, 1.641, 16.765], [-4.513, 5.598, 16.818], [-8.721, 3.02, 16.817], [0.644, 3.097, 16.713], [-2.016, 7.042, 16.701], [-11.26, 4.371, 16.846], [-1.887, 4.373, 16.851], [-4.572, 8.288, 16.857], [-6.59, 4.311, 18.222], [-9.259, 8.347, 18.171], [0.084, 8.321, 18.161], [-9.149, 5.602, 18.248], [0.204, 5.619, 18.2], [-2.463, 9.569, 18.26], [-6.712, 7.051, 18.29], [2.61, 7.075, 18.234], [-4.026, 3.081, 18.303], [0.077, 1.297, 18.961], [-2.575, 5.307, 18.984], [-5.256, 9.285, 18.978], [-6.602, 11.371, 18.959], [-1.243, 3.384, 18.965], [-3.921, 7.366, 18.99], [-2.267, 1.338, 19.71], [-4.921, 5.329, 19.768], [-7.59, 9.33, 19.742], [1.09, 3.339, 19.713], [-1.579, 7.344, 19.744], [-8.265, 3.324, 19.749], [-7.265, 5.364, 20.53], [2.076, 5.367, 20.506], [-0.585, 9.378, 20.531], [-8.591, 7.292, 20.508], [0.758, 7.302, 20.504], [-5.926, 3.288, 20.536], [3.514, 7.581, 21.175], [-3.139, 3.601, 21.246], [-5.8, 7.591, 21.214], [-10.055, 5.055, 21.213], [-0.682, 5.083, 21.204], [-3.357, 9.084, 21.259], [-0.585, 2.327, 21.24], [-3.253, 6.349, 21.309], [-5.913, 10.327, 21.298], [-7.989, 6.307, 22.646], [1.4, 6.319, 22.647], [-5.268, 2.338, 22.69], [1.549, 3.604, 22.709], [-1.143, 7.599, 22.721], [-7.826, 3.621, 22.734], [-8.029, 9.083, 22.708], [-2.736, 1.045, 22.733], [-5.36, 5.038, 22.698], [-1.265, 3.286, 23.337], [-3.846, 7.342, 23.472], [-6.598, 11.284, 23.428], [0.074, 1.345, 23.344], [-2.577, 5.376, 23.423], [-5.223, 9.407, 23.464]]}}], "notes_on_the_results": {"notes": ["in cell 1 the two interfaces together are rich in the semiconductor's anions, as the search could choose among a face's endings and add atoms; a real contact with fewer to draw on could have another barrier", "in its cell the two crystals have mixed, so the interface isn't abrupt: the barrier there is that of the mixed layer found, and not of the contact's own crystal and face, and the interface energy includes the heat of that reaction, as far as this thin cell and short search let it go", "the search could add or remove atoms at the chemical potentials given, as if from a reservoir, and the interface energy includes what that gained; had the two crystals been their only source, with pure elements left over or the alloy's proportions shifted, the same cells would give 0.63 J/m², or less if those elements reacted in turn", "along (001) this ordered alloy is a stack of pure planes, and the search tried only three of each face's four endings, so which parent compound's layer meets the contact, and a surplus of up to a plane, may come from that limit or from only a slight preference"]}, "run_times": ["structure search with the learned potential PET-MAD (246 atoms): 1,185 s on 16 vCPUs (AMD EPYC).", "r²SCAN relaxation in our DFT code (246 atoms): 801 s on 60 vCPUs (Intel Xeon).", "r²SCAN single point in our DFT code (246 atoms): 1,098 s on 60 vCPUs (Intel Xeon)."]}